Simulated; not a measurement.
{"formula": "Cu2ZnO3", "space_group": "Pmmn", "property": "lattice thermal conductivity", "of": {"temperature_K": 600}, "method": {"name": "the phonons' Boltzmann equation with three-phonon, four-phonon and isotope scattering but none by spins, and wave-like tunnelling between branches, on forces from r²SCAN", "program": "The DFT code, phono3py 4.13 and FourPhonon 1.3, with our own scripts for the force constants", "known_error": "In our tests near 300 K, some in PBEsol, crystals that were too anharmonic for this method or had imaginary modes came out at 0.3 to 4 times the measured value."}, "notes": ["The crystal is taken as perfectly ordered, and any mixing of its elements on one kind of site, as in a solid solution, would usually lower the conductivity, and greatly if their masses differ widely.", "An element's sites are numbered in the order in which the structure lists them.", "Wavevectors q are in the reciprocal axes of the conventional cell.", "The remaining notes are on the crystal's structure and ground state.", "r²SCAN can choose the wrong magnetic order, or give one to a crystal that really has none."], "caution": "Some of these results are doubtful; see the notes after them.", "structure": {"origin_choice": 2, "cell": {"a": 3.912, "b": 9.52, "c": 3.298}, "sites": [["Cu", "4e", 0.25, 0.5858, 0.1786], ["Zn", "2a", 0.25, 0.25, 0.3239], ["O", "2b", 0.25, 0.75, 0.5166], ["O", "4e", 0.25, 0.0916, 0.8876]], "relaxed_in": "r²SCAN", "starting_structure": "a calculated one from the Open Quantum Materials Database"}, "values": {"conductivity_W_per_m_K": null}, "ground_state": {"method": "r²SCAN", "program": "dft", "energy_above_hull_meV_per_atom": 65, "magnetic_order": "antiferromagnetic"}, "notes_on_the_results": {"notes": ["The conductivity isn't settled, since in displacements as large as thermal motion's at 600 K the cubic forces are 30.2% of the harmonic ones, and we trust force constants of the lattice at rest only up to 30%. Its phonons' widths are on average 5.2% of their frequencies. The fitted force constants give no imaginary phonon.", "The solution itself came to 4.91 W/(m K), as a mean over directions. That and the figures below may be far off, and count as no values. In our tests, crystals that were too anharmonic mostly came out at 0.4 to 0.9 times their measured conductivities, but CuI at 4 times. The force constants were fitted to the forces in 58 randomly displaced supercells, with Born charges found by perturbation theory with PBEsol+U, on the crystal as relaxed in that, with a U of 7 eV on Cu.", "By direction, the solution came to 6.43 W/(m K) along a, 5.42 along b and 2.88 along c.", "The forces are those of the antiferromagnetic state that was calculated, at 0 K. Its spins then have less symmetry than the crystal, so the fit averages the force constants over their domains, and misses the harmonic forces by 0.8%. Heat that the spins carry is left out, and so is their scattering of phonons. That scattering would lower the lattice's part, above all where the spins are disordered. In our test at 300 K, MnF₂, MnO and MnTe, and NiO and Fe₂O₃ with a U, came out at 0.7 to 1.4 times their measured conductivities, but Cr₂O₃ at 3.4 times.", "The heat capacity is 3.83 MJ/(m³ K). In displacements as large as classical thermal motion's, the cubic forces are 30% of the harmonic ones. The strongest bonds set that figure, which says little of a loosely held atom. Over all the modes, most of which carry little heat, the phonons' widths are on average 5.2% of their frequencies. Four-phonon collisions make 28% of the scattering of those that carry the heat.", "Half of the heat is carried by phonons below 69 cm⁻¹, and nine tenths below 252, in a spectrum that reaches 574. Half is carried by free paths of over 10 nm, in modes that hold 1.1% of the heat capacity. Half is carried by phonons that are faster than 2.7 km/s, and half by those that live longer than 4.0 ps. These medians follow whichever modes still carry the heat, so more scattering can raise them. Those figures are of the mean over directions. In the worst one, half of the heat is carried by modes that hold 0.12% of the heat capacity, and the carriers' velocities have a median component that way of 2.1 km/s, and their lifetimes a median of 17 ps. In the best, those are 2.9%, 2.4 km/s and 1.3 ps.", "By frequency, in steps of 50 cm⁻¹ from zero, the shares of the heat are 38, 26, 11, 8, 7, 3, 1 and 2%, with 4% above 400. By branch, counted from the lowest at each wavevector, the first 6 carry 12, 30, 15, 5, 4 and 3%, and the other 30 together 31%.", "These are the 8 modes with the largest shares of the heat on this mesh of 715 wavevectors, each with its number of equivalent wavevectors, its frequency, speed and lifetime, and their joint share: branch 2 at q = (0, 1/5, 0), ×2, 26 cm⁻¹, 3.6 km/s, 120 ps, 5.8%; branch 2 at q = (0, 1/5, 1/13), ×4, 33 cm⁻¹, 3.2 km/s, 67 ps, 4.7%; branch 2 at q = (0, 0, 1/13), ×2, 21 cm⁻¹, 2.7 km/s, 130 ps, 4.0%; branch 3 at q = (0, 1/5, 0), ×2, 33 cm⁻¹, 4.0 km/s, 42 ps, 2.5%; branch 1 at q = (1/11, 0, 0), ×2, 22 cm⁻¹, 2.9 km/s, 65 ps, 2.3%; branch 2 at q = (1/11, 0, 0), ×2, 27 cm⁻¹, 3.3 km/s, 45 ps, 2.1%; branch 3 at q = (0, 2/5, 1/13), ×4, 54 cm⁻¹, 3.3 km/s, 32 ps, 1.9%; branch 2 at q = (1/11, 1/5, 1/13), ×8, 35 cm⁻¹, 2.8 km/s, 16 ps, 1.6%. The modes nearest Γ also stand for the longer waves that the mesh misses, so their shares, and those of the lowest frequencies, depend on the mesh. The four-phonon rates are sampled at random, so the lifetime and share of a mode that is scattered mostly that way can be far off.", "It would be 44% higher without four-phonon scattering, 1% higher with one isotope of each element, and 1% lower by relaxation times, which treat every collision as resisting the flow. Tunnelling between modes gives 11% of it, or 0.54 W/(m K), which is left out of the shares of the heat above. Our own correction for the longest sound waves, which phono3py's mesh samples poorly, gives 11% of the conductivity. In grains of 100 nm, whose walls scatter every phonon, it is 3.68 W/(m K), or 75% as much. Of the heat in those grains, tunnelling aside, half is carried below 99 cm⁻¹ and nine tenths below 305, and the lowest three branches carry 42%. With the bulk crystal's tunnelling, the conductivity within such a grain is 5.60 W/(m K) along a, 3.57 along b and 1.86 along c. Tunnelling isn't calculated again for the mean values without four-phonon scattering, with one isotope of each element and in grains, but is held at 0.54 W/(m K).", "By the fitted force constants, the lowest optical mode at Γ is 75 cm⁻¹, moving the atoms mostly along c, with 57% of its kinetic energy on Zn and 33% on Cu; and the lowest mode of the waves that double the cell, at q = (0, 1/2, 0), is 34 cm⁻¹, moving the atoms mostly along c, with 51% of its kinetic energy on Cu, 29% on Zn and 20% on O (13% on O2). Under 40 cm⁻¹ the fit can be off by tens of cm⁻¹, and can hide a weak instability.", "At 600 K its phonons are strongly damped. Heat then also shifts their frequencies, which is left out, and can change the value by a third or more.", "A separate calculation of its harmonic spectrum, by frozen waves, found no imaginary mode at its own wavevectors.", "The remaining notes are on the crystal's structure and ground state.", "Without a U, the gap in r²SCAN of a compound with moments on an open d shell can be several times too narrow."]}, "run_times": {"this_property": ["Drawing of randomly displaced supercells: 3 s on 4 vCPUs (AMD EPYC).", "r²SCAN single point, 62 runs (spin-polarised): from 30 s (72 atoms, 2×2×2 k-mesh) to 3.4 min (120 atoms, 18 k-points) on 16 vCPUs (AMD EPYC), summing to 86 min.", "PBEsol+U single point, 4 runs (24 atoms, spin-polarised): from 12 s (18 k-points, light settings) to 24 s (48 k-points) on 4 vCPUs (AMD EPYC), summing to 71 s.", "PBEsol+U single point (24 atoms, 144 k-points, spin-polarised): 18 s on 16 vCPUs (AMD EPYC).", "PBEsol+U search for the lowest filling of the orbitals, 2 runs (24 atoms, 15 k-points, spin-polarised, light settings): 10 to 26 s each on 4 vCPUs (AMD EPYC).", "PBEsol+U relaxation (24 atoms, 48 k-points, spin-polarised, 6 steps): 16 s on 16 vCPUs (AMD EPYC).", "PBEsol+U single point with band energies, 3 runs (24 atoms, 144 k-points, spin-polarised): from 19 s (bands at 26 k-points) to 33 s (bands at 93 k-points) on 16 vCPUs (AMD EPYC), summing to 76 s.", "PBEsol+U DFPT permittivity and Born charges with their ground state (24 atoms, 60 k-points, 432-point k-mesh for the field's response in a reduced basis, spin-polarised): 7.4 min on 32 vCPUs (AMD EPYC).", "phono3py and FourPhonon, phonon Boltzmann transport with three-phonon scattering and randomly sampled four-phonon processes, after a fit of force constants to given forces (12 atoms, 715 three-phonon q-points): 3.6 min on 16 vCPUs (Intel Xeon).", "Together these used 28 vCPU-hours."]}}